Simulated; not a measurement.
{"material": "amorphous SiO₂/largely crystalline HfO₂ with an oxide layer of 50% Al and 50% B", "family": "dipole layers between amorphous silica and largely crystalline hafnia", "design": {"dopant": "Al", "codopant": "B", "share": 50}, "added_cations_1e14_per_cm2": {"Al": 3.63, "B": 3.63}, "method": "Learned potentials made this structure. NEP89 quenched the two films, and PET-MAD relaxed them, and then, with every mass set to 25 u, melted the middle of the stack at 5000 K, held it at 3200 K for 4.5 ps, cooled it to 1400 K in 9 ps and then to 100 K, and relaxed it. r²SCAN at 500 eV (PAW, Γ point, dipole correction) then relaxed it for up to 12 steps, towards 0.12 eV/Å. Atoms tagged 0 stayed where the potentials put them, and those tagged 2 moved as one body. The undoped stacks' and crystalline oxides' values were calculated beforehand in the DFT code, with the same PAW files. A threshold shift is the vacuum step of a blank, which is the same stack with a layer of HfO₂, less this stack's.", "check_against_measurements": "This method missed its check: for six elements, differences between mean shifts were 0.32 V off, where 0.25 was allowed and predicting no change gives 0.44. That supports a large change's direction, and not its size. The other quantities are unchecked. Measured with Al alone, in other stacks: +40 mV for each 10¹⁴/cm² (Suarez-Segovia et al., IEEE Electron Device Letters), and +0.12 V for 0.56 nm of its oxide (Zheng et al., IEEE Transactions on Electron Devices, 2022). No measured shift was compared for B.", "limits": "There is no silicon channel, gate metal or fixed charge, and the layer was put at the interface by hand. The potentials have no explicit long-range electrostatics. PET-MAD's energies favour large dipoles more than r²SCAN's do, so it probably exaggerates differences between layers. The slab's free faces can set its gap. The melt's height is fixed by an assumed volume for each oxide, which the added thickness mostly repeats.", "note": "This is one small glass. Its step scatters from glass to glass by 0.6 to 1.2 V, depending on the layer, so only the mean of many is a prediction. A state's shares are as the DFT code divides it among the atoms, and another division would give other shares.", "zero_of_the_shifts": "The blank only adds HfO₂ to HfO₂, which should shift nothing, yet its vacuum step lies 0.26 ± 0.05 V from that of the stack with no layer, for an unknown cause. So the zero of these shifts is unsure by about that much, and those from the blank were mostly more negative than the measured ones.", "threshold_shift_of_all_cells_V": {"mean": 0.003, "standard_error": 0.094, "cells": 128, "mean_from_the_stack_with_no_layer": 0.268}, "r2SCAN": {"vacuum_step_hafnia_less_silica_eV": -0.59, "slab_gap_eV": 3.495, "highest_filled_state_shares": {"Si": 0.0, "O": 0.94, "Hf": 0.03, "Al": 0.01, "B": 0.01}, "lowest_empty_state_shares": {"Si": 0.0, "O": 0.44, "Hf": 0.56, "Al": 0.0, "B": 0.0}, "threshold_shift_V": -0.95, "largest_force_left_eV_per_angstrom": 0.073, "dopants": {"Al": {"effective_coordination_number": 3.81, "oxygen_bond_angstrom": 1.784, "share_of_its_oxygens_on_Si": 0.07, "share_of_its_oxygens_on_Hf": 0.73}, "B": {"effective_coordination_number": 2.95, "oxygen_bond_angstrom": 1.367, "share_of_its_oxygens_on_Si": 0.25, "share_of_its_oxygens_on_Hf": 0.5}}, "Si_O_Si_bridges": 44, "oxygens_on_one_Si": 7, "O_O_bonds": 0}, "structure_from_the_learned_potentials": {"cell_angstrom": [10.5, 10.5, 29.0], "elements": "Si O Si O O O O Si Si Si O Si Si O O O O O Si O O O Si Si O O Si O O Si Si O Si O O O O O Si O O Si O O O O O Si Si O O O O Si Si O O O O O O Si Si O O O O Si O Si O O O Hf Hf O Hf Hf O Hf Hf O O O O O O O O O Hf Hf Hf O O O O O O O Hf Hf Hf Hf O O O O Hf O O O Hf O O Hf O O O O O Hf O O O O O Hf O O O O Hf O Hf Hf Hf Hf O O O O O Hf O Al O O Al O Al B O O O O B O O B Al B O O", "tags": "11111001000011011001110101010110000100111000010100101100000111001011101122211121121121111122211112121112121211111212221211212212111211111211122111111111111111111111", "positions_angstrom": [[6.468, 6.852, 9.859], [1.756, 7.776, 12.762], [1.977, 4.262, 10.715], [3.595, 1.428, 12.304], [7.203, 0.292, 9.994], [4.228, 0.771, 6.164], [3.615, 0.023, 8.518], [10.197, 6.108, 10.237], [8.544, 1.323, 6.28], [1.654, 8.799, 6.784], [7.317, 7.693, 6.261], [6.32, 3.353, 6.316], [7.803, 4.47, 11.078], [7.308, 3.318, 10.057], [10.498, 6.438, 8.705], [6.855, 5.781, 11.022], [9.231, 4.868, 10.427], [3.289, 8.769, 6.615], [4.272, 9.977, 7.134], [6.956, 8.283, 10.365], [0.858, 0.683, 12.334], [6.426, 6.102, 15.315], [1.027, 1.058, 5.995], [5.911, 3.181, 9.286], [3.034, 5.487, 8.181], [4.894, 2.47, 10.331], [7.544, 6.204, 6.904], [9.995, 7.234, 11.392], [8.376, 9.32, 8.144], [4.895, 2.461, 11.957], [7.814, 2.259, 12.983], [3.107, 3.1, 7.29], [0.102, 6.146, 7.125], [7.594, 2.522, 5.731], [7.888, 10.376, 5.864], [8.876, 1.561, 11.98], [9.104, 5.886, 6.597], [1.35, 9.315, 8.326], [2.075, 1.47, 11.658], [9.784, 0.064, 10.123], [1.106, 5.632, 11.067], [2.081, 4.222, 7.825], [1.308, 1.248, 7.601], [0.946, 4.78, 6.818], [2.177, 1.953, 5.217], [1.743, 3.068, 11.72], [8.712, 1.345, 7.924], [6.539, 9.706, 11.038], [7.343, 9.203, 6.864], [6.665, 4.953, 6.323], [4.649, 3.713, 12.88], [1.139, 9.95, 5.737], [5.036, 9.931, 11.466], [4.112, 5.567, 9.369], [8.544, 0.18, 9.048], [5.803, 9.532, 7.256], [6.145, 2.661, 7.794], [0.892, 7.412, 6.476], [7.179, 6.339, 8.482], [7.85, 3.845, 12.558], [1.436, 3.802, 9.257], [9.877, 0.322, 11.762], [2.012, 0.276, 8.712], [4.918, 3.121, 5.479], [3.436, 4.922, 10.689], [10.025, 1.533, 5.635], [1.988, 0.969, 10.137], [0.642, 6.694, 12.488], [5.314, 4.621, 8.953], [3.613, 2.255, 5.99], [4.842, 6.974, 9.646], [7.139, 9.705, 12.603], [1.883, 9.586, 21.934], [8.889, 7.915, 23.064], [0.15, 5.478, 21.456], [0.135, 5.994, 19.465], [8.974, 2.524, 20.838], [1.025, 4.824, 15.338], [8.898, 4.489, 21.962], [3.458, 3.862, 18.318], [5.324, 7.069, 18.943], [7.14, 6.67, 23.192], [5.412, 9.134, 14.928], [6.92, 0.939, 20.566], [5.387, 1.523, 22.638], [2.278, 7.82, 17.421], [8.332, 7.894, 17.201], [8.559, 0.064, 16.899], [5.147, 7.876, 17.077], [3.692, 2.292, 17.07], [3.63, 0.187, 22.471], [7.131, 0.187, 22.483], [5.386, 7.923, 23.058], [3.782, 5.752, 19.414], [3.559, 3.494, 20.52], [8.241, 1.935, 14.475], [1.866, 4.687, 17.328], [3.641, 9.109, 23.774], [10.065, 3.824, 16.236], [8.89, 1.519, 22.654], [2.116, 0.908, 17.317], [4.881, 10.407, 13.51], [6.873, 7.946, 15.774], [3.65, 5.482, 21.454], [6.916, 2.647, 16.794], [1.888, 1.523, 22.636], [5.809, 5.38, 17.493], [1.878, 7.016, 21.258], [7.162, 3.957, 18.318], [4.015, 0.905, 20.573], [0.102, 1.206, 20.729], [6.75, 8.53, 19.362], [1.764, 2.59, 20.893], [5.4, 4.496, 21.951], [8.982, 2.739, 18.574], [0.128, 0.185, 22.481], [5.38, 7.015, 21.252], [3.639, 6.668, 23.195], [8.786, 5.283, 18.003], [0.135, 9.105, 23.783], [5.566, 0.372, 17.781], [8.957, 1.885, 16.389], [7.129, 9.108, 23.783], [4.877, 1.636, 14.832], [1.899, 4.493, 21.953], [0.14, 6.664, 23.201], [7.229, 3.528, 20.431], [7.154, 5.479, 21.454], [0.1, 3.67, 20.379], [5.358, 3.133, 18.881], [8.152, 8.464, 14.33], [5.388, 9.588, 21.922], [5.516, 10.096, 19.514], [10.224, 8.569, 18.861], [0.041, 4.238, 18.226], [8.827, 7.074, 19.041], [5.384, 2.611, 20.896], [1.885, 7.918, 23.063], [4.723, 4.42, 15.704], [9.482, 9.542, 12.669], [3.996, 8.628, 19.482], [8.892, 7.012, 21.256], [8.883, 9.582, 21.937], [1.914, 8.429, 19.29], [3.214, 10.205, 16.286], [4.069, 3.312, 14.522], [1.872, 10.29, 18.936], [3.136, 9.554, 13.414], [3.843, 8.615, 16.098], [2.366, 3.603, 14.638], [9.586, 9.23, 17.251], [8.284, 9.202, 13.232], [0.393, 1.375, 16.576], [0.633, 6.635, 16.116], [1.844, 2.66, 18.836], [0.524, 8.994, 16.31], [2.636, 8.329, 13.718], [0.294, 5.622, 13.57], [6.268, 1.715, 12.522], [1.141, 7.796, 16.535], [5.34, 1.674, 16.622], [5.642, 5.307, 16.096], [2.982, 7.672, 14.842], [7.018, 5.936, 19.542]]}, "structure_after_r2SCAN": {"cell_angstrom": [10.5, 10.5, 29.0], "elements": "Si O Si O O O O Si Si Si O Si Si O O O O O Si O O O Si Si O O Si O O Si Si O Si O O O O O Si O O Si O O O O O Si Si O O O O Si Si O O O O O O Si Si O O O O Si O Si O O O Hf Hf O Hf Hf O Hf Hf O O O O O O O O O Hf Hf Hf O O O O O O O Hf Hf Hf Hf O O O O Hf O O O Hf O O Hf O O O O O Hf O O O O O Hf O O O O Hf O Hf Hf Hf Hf O O O O O Hf O Al O O Al O Al B O O O O B O O B Al B O O", "tags": "11111001000011011001110101010110000100111000010100101100000111001011101122211121121121111122211112121112121211111212221211212212111211111211122111111111111111111111", "positions_angstrom": [[6.452, 6.854, 9.854], [1.54, 7.721, 12.704], [1.915, 4.27, 10.705], [3.482, 1.389, 12.257], [7.169, 0.3, 9.945], [4.228, 0.771, 6.164], [3.615, 0.023, 8.518], [10.102, 6.057, 10.198], [8.544, 1.323, 6.28], [1.654, 8.799, 6.784], [7.317, 7.693, 6.261], [6.32, 3.353, 6.316], [7.745, 4.444, 11.07], [7.208, 3.276, 10.095], [10.498, 6.438, 8.705], [6.833, 5.78, 11.014], [9.157, 4.792, 10.342], [3.289, 8.769, 6.615], [4.272, 9.977, 7.134], [6.928, 8.294, 10.34], [0.754, 0.682, 12.343], [6.052, 6.017, 15.094], [1.027, 1.058, 5.995], [5.838, 3.161, 9.284], [3.034, 5.487, 8.181], [4.766, 2.468, 10.285], [7.544, 6.204, 6.904], [9.812, 7.165, 11.343], [8.376, 9.32, 8.144], [4.762, 2.442, 11.916], [7.682, 2.231, 12.927], [3.107, 3.1, 7.29], [0.102, 6.146, 7.125], [7.594, 2.522, 5.731], [7.888, 10.376, 5.864], [8.778, 1.547, 11.95], [9.104, 5.886, 6.597], [1.35, 9.315, 8.326], [1.96, 1.462, 11.646], [9.748, 0.037, 10.141], [0.998, 5.605, 11.049], [2.081, 4.222, 7.825], [1.308, 1.248, 7.601], [0.946, 4.78, 6.818], [2.177, 1.953, 5.217], [1.656, 3.063, 11.686], [8.712, 1.345, 7.924], [6.464, 9.722, 10.97], [7.343, 9.203, 6.864], [6.665, 4.953, 6.323], [4.468, 3.68, 12.841], [1.139, 9.95, 5.737], [4.947, 9.946, 11.334], [4.084, 5.577, 9.388], [8.544, 0.18, 9.048], [5.803, 9.532, 7.256], [6.145, 2.661, 7.794], [0.892, 7.412, 6.476], [7.179, 6.339, 8.482], [7.784, 3.828, 12.555], [1.417, 3.796, 9.238], [9.778, 0.302, 11.779], [2.012, 0.276, 8.712], [4.918, 3.121, 5.479], [3.363, 4.959, 10.696], [10.025, 1.533, 5.635], [1.912, 0.954, 10.131], [0.436, 6.632, 12.458], [5.279, 4.62, 8.969], [3.613, 2.255, 5.99], [4.828, 6.977, 9.641], [7.007, 9.726, 12.557], [1.554, 9.424, 21.797], [8.56, 7.752, 22.927], [-0.179, 5.316, 21.318], [-0.163, 5.833, 19.338], [8.635, 2.35, 20.706], [0.731, 4.679, 15.23], [8.57, 4.326, 21.824], [3.12, 3.72, 18.192], [5.031, 6.921, 18.806], [6.811, 6.507, 23.055], [5.229, 9.093, 14.839], [6.6, 0.784, 20.432], [5.058, 1.36, 22.501], [2.023, 7.713, 17.284], [8.047, 7.734, 17.076], [8.263, -0.099, 16.795], [4.9, 7.788, 16.956], [3.386, 2.156, 16.955], [3.301, 0.025, 22.334], [6.802, 0.024, 22.345], [5.058, 7.761, 22.92], [3.484, 5.599, 19.267], [3.221, 3.333, 20.386], [8.015, 1.822, 14.412], [1.536, 4.559, 17.211], [3.313, 8.947, 23.637], [9.758, 3.697, 16.128], [8.561, 1.356, 22.517], [1.811, 0.767, 17.188], [4.745, 10.342, 13.399], [6.615, 7.812, 15.633], [3.321, 5.319, 21.317], [6.598, 2.507, 16.686], [1.56, 1.36, 22.499], [5.626, 5.331, 17.329], [1.549, 6.854, 21.12], [6.852, 3.824, 18.188], [3.691, 0.754, 20.432], [-0.23, 1.037, 20.593], [6.45, 8.374, 19.254], [1.431, 2.419, 20.757], [5.071, 4.333, 21.814], [8.662, 2.574, 18.433], [-0.2, 0.022, 22.344], [5.051, 6.853, 21.114], [3.31, 6.505, 23.058], [8.485, 5.125, 17.903], [-0.194, 8.942, 23.645], [5.245, 0.25, 17.688], [8.667, 1.732, 16.33], [6.8, 8.945, 23.646], [4.633, 1.554, 14.729], [1.57, 4.33, 21.816], [-0.189, 6.502, 23.064], [6.906, 3.367, 20.299], [6.826, 5.317, 21.317], [-0.234, 3.498, 20.258], [5.03, 3.065, 18.751], [7.945, 8.343, 14.22], [5.06, 9.425, 21.785], [5.209, 9.938, 19.402], [9.932, 8.405, 18.739], [-0.261, 4.076, 18.121], [8.515, 6.92, 18.918], [5.052, 2.464, 20.757], [1.557, 7.756, 22.926], [4.396, 4.323, 15.67], [9.346, 9.526, 12.676], [3.694, 8.472, 19.357], [8.564, 6.849, 21.119], [8.554, 9.42, 21.8], [1.619, 8.286, 19.165], [2.935, 10.107, 16.134], [3.808, 3.227, 14.443], [1.57, 10.145, 18.809], [3.031, 9.442, 13.222], [3.605, 8.537, 16.0], [2.1, 3.495, 14.507], [9.297, 9.071, 17.141], [8.126, 9.161, 13.189], [0.104, 1.248, 16.436], [0.44, 6.536, 15.903], [1.495, 2.518, 18.693], [0.238, 8.871, 16.208], [2.489, 8.255, 13.597], [0.031, 5.51, 13.458], [6.148, 1.724, 12.445], [0.897, 7.69, 16.392], [5.036, 1.539, 16.524], [5.348, 5.228, 15.957], [2.829, 7.596, 14.714], [6.71, 5.787, 19.419]]}, "run_times": ["melt and quench of 2 cells with the learned potential PET-MAD, 64 runs (164 atoms): 2,103 to 6,297 s each on 4 vCPUs (AMD EPYC, Intel Xeon).", "r²SCAN relaxation, 128 runs (164 atoms): 118 to 925 s each on 16 vCPUs (AMD EPYC, Intel Xeon).", "HSE06 single point, 4 runs (164 atoms): 369 to 558 s each on 16 vCPUs (AMD EPYC)."]}